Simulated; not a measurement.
{"formula": "VCoB", "space_group": "Pmma", "property": "magnetic ground state among collinear orders", "method": {"name": "r²SCAN", "program": "dft", "known_error": "On metals of V to Ni other than oxides and halides in our tests, it told rightly whether a magnet has a net moment or is an antiferromagnet in 82 of 96, made strong magnets' net moments 14% too large on average, and gave moments to 13 of 22 that have no magnetic order. Its competing phases and elements may have used any of our builds. Put on one zero, their energies agreed within 0.13 meV per atom in nine of ten, but about one magnetic run in fifty ended in another state."}, "notes": ["The moments are spins alone, and a site's is that within a sphere whose radius is about 0.4 of its atom's shortest bond.", "A label such as V1 counts that element's sites, in the structure's order.", "The polarisation is averaged over about 0.1 eV.", "Moments that are too large can reverse the polarisation's sign, as they do in iron.", "r²SCAN puts the magnetic metals Cr, Fe and Co too low in energy beside many of their compounds, so one that has been made can seem unstable, most of all where that element is among its competing phases.", "In our tests r²SCAN made most magnetic metals' net moments too large, a few by over half. A weak moment can be several times too large, and even a large one may not be real."], "caution": "Some of these results are doubtful; see the notes after them.", "values": {"magnetic_order": "ferromagnetic", "kind_of_order_is_decided_in_this_method": true, "net_moment_μB_per_formula_unit": 1.54, "magnetisation_T": 0.63, "site_moments_μB": {"V1": 0.39, "V2": 0.36, "Co1": 1.16, "Co2": 1.17, "B2": -0.03}, "spin_polarisation_at_fermi_level_percent": 53, "list_of_orders": [{"order": "parallel spins", "energy_meV_per_magnetic_atom": 0}, {"order": "spins opposed in none of the Co1–V1 pairs at 2.47 Å, none of the Co1–Co2 pairs at 2.53 Å, all of the Co2–Co2 pairs at 2.59 Å and none of the Co1–Co1 pairs at 2.94 Å (0.5 μB on V)", "energy_meV_per_magnetic_atom": 18.4}, {"order": "spins opposed in none of the Co1–V1 pairs at 2.47 Å, none of the Co1–Co2 pairs at 2.53 Å, none of the Co2–Co2 pairs at 2.59 Å and half of the Co1–Co1 pairs at 2.94 Å (0.5 μB on only half of the V)", "energy_meV_per_magnetic_atom": 21}, {"order": "spins opposed in all of the Co1–V1 pairs at 2.47 Å, none of the Co1–Co2 pairs at 2.53 Å, none of the Co2–Co2 pairs at 2.59 Å and none of the Co1–Co1 pairs at 2.94 Å", "energy_meV_per_magnetic_atom": 29}]}, "structure": {"cell": {"a": 9.975, "b": 2.94, "c": 5.797}, "sites": [["V", "2e", 0.25, 0, 0.1438], ["V", "4i", 0.0455, 0, 0.7697], ["Co", "2f", 0.25, 0.5, 0.8024], ["Co", "4j", 0.1225, 0.5, 0.426], ["B", "2e", 0.25, 0, 0.5494], ["B", "4j", 0.0854, 0.5, 0.0515]], "relaxed_in": "r²SCAN", "starting_structure": "a calculated one from the Alexandria database"}, "ground_state": {"method": "r²SCAN", "program": "dft", "energy_above_hull_meV_per_atom": 57}, "notes_on_the_results": {"notes": ["By their coarse meshes of k-points, the list's energies can be several meV off.", "This is the lowest state found from 20 collinear starts. The list's distances and energies, per Co, are from rougher runs with fewer k-points, on the structure relaxed from parallel spins. With the two compared states relaxed and with the full k-points, the best other state lies 15.1 meV per Co higher. The list leaves out further states, from +29 up."]}}